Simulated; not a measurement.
{"formula": "Pb2ZnCl6", "space_group": "C2/c", "property": "Bader charges", "method": {"name": "r²SCAN+rVV10, with Bader's analysis of the density", "program": "our DFT code", "known_error": "In our tests on over 100 crystals, our DFT code's and VASP's mean charges of an element differed by 0.01 e in the median, and by about 0.3 e at most, in perchlorates, where our DFT code's match a calculation with all the electrons."}, "notes": ["Sites are numbered by element in the order of the structure's list, and are given only where an element's atoms differ by 0.05 e or more.", "A Bader charge is not an oxidation state: in a salt it's usually smaller, and in an alloy it also counts how the atoms share the space.", "Our own script averages the atoms' charges, and gives any maximum of the density on a bond between two like atoms of a non-metal or metalloid to those atoms.", "The values leave out spin–orbit coupling.", "The remaining notes are on the crystal's structure and ground state.", "Without spin–orbit coupling, the gap in r²SCAN+rVV10 of a halide of Tl or Pb is typically about 10% too narrow.", "With spin–orbit coupling a gap in r²SCAN+rVV10 is usually too narrow, so it needn't be nearer the real one than the gap without."], "caution": "The crystal's structure or ground state is in some doubt; see the notes after the results.", "structure": {"cell": {"a": 11.671, "b": 14.425, "c": 5.805, "beta": 101.75}, "sites": [["Pb", "8f", 0.1664, 0.1057, 0.0502], ["Zn", "4e", 0, 0.6204, 0.25], ["Cl", "8f", 0.1371, 0.44, 0.5755], ["Cl", "8f", 0.0945, 0.0996, 0.5306], ["Cl", "8f", 0.1177, 0.2981, 0.0552]], "relaxed_in": "r²SCAN+rVV10", "starting_structure": "a calculated one from the Alexandria database"}, "values": {"mean_charges_e": {"Pb": 1.36, "Zn": 1.19, "Cl": -0.65}, "charges_of_unlike_sites_e": {"Cl1": -0.63, "Cl2": -0.68, "Cl3": -0.64}, "mean_basin_volumes_Å3": {"Pb": 23.1, "Zn": 12.0, "Cl": 29.5}}, "ground_state": {"method": "r²SCAN+rVV10", "program": "our DFT code", "energy_above_hull_meV_per_atom": 49, "magnetic_order": "none"}, "notes_on_the_results": {"notes": ["The remaining notes are on the crystal's structure and ground state.", "The crystal's relaxation moved far from the starting structure."]}, "run_times": {"this_property": ["Our DFT code, r²SCAN+rVV10 single point with Bader charges (18 atoms, 96 k-points): 20 s on 16 vCPUs (Intel Xeon)."]}}